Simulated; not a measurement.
{"formula": "AgZn7Ga4", "space_group": "P-3m1", "property": "relaxed structure and formation energy", "method": {"name": "r²SCAN", "program": "dft", "known_error": "On alloys and other crystals with few anions or none in our tests, it missed measured formation enthalpies by 0.05 eV per atom and volumes by 1.5% on average. Its competing phases and elements may have used any of our builds. Put on one zero, their energies agreed within 0.13 meV per atom in nine of ten, but about one magnetic run in fifty ended in another state."}, "notes": ["A learned potential took the relaxation's first steps, and DFT finished it. No distortion of lower symmetry was looked for, except any that an order of spins or orbitals brings, so the crystal may be unstable against one.", "The hull is built from a list of measured and predicted phases of these elements, in the same method. Most of those were relaxed by a learned potential and then loosely by DFT, which in a few left the potential's cell as it was.", "In our tests the cohesive energies of 22 transition metals missed by 0.4 eV per atom on average, and a compound carries its elements' errors in proportion.", "The states at the Fermi level are averaged over about 0.1 eV.", "A label such as Zn1 counts that element's sites, in the structure's order.", "The formation energy is relative to fcc Ag, hcp Zn and α-Ga.", "Our list of phases has no other structure of this formula, so none was compared."], "structure": {"cell": {"a": 2.946, "c": 25.066}, "sites": [["Ag", "1a", 0, 0, 0], ["Zn", "1b", 0, 0, 0.5], ["Zn", "2c", 0, 0, 0.2545], ["Zn", "2d", "1/3", "2/3", 0.0853], ["Zn", "2d", "1/3", "2/3", 0.3343], ["Ga", "2d", "1/3", "2/3", 0.5825], ["Ga", "2d", "1/3", "2/3", 0.83]], "relaxed_in": "r²SCAN", "before_relaxation": {"source": "a calculated one from the Alexandria database", "space_group": "P-3m1", "cell": {"a": 2.906, "c": 26.923}, "sites": [["Ag", "1a", 0, 0, 0], ["Zn", "1b", 0, 0, 0.5], ["Zn", "2c", 0, 0, 0.2522], ["Zn", "2d", "1/3", "2/3", 0.0834], ["Zn", "2d", "1/3", "2/3", 0.3328], ["Ga", "2d", "1/3", "2/3", 0.5836], ["Ga", "2d", "1/3", "2/3", 0.8324]]}}, "values": {"formation_energy_eV_per_atom": 0.059, "energy_above_hull_meV_per_atom": 75, "cohesive_energy_eV_per_atom": 1.98, "band_gap_eV": 0.0, "states_at_fermi_level_per_eV_per_atom": 0.28, "unenhanced_sommerfeld_coefficient_mJ_per_K2_per_mol_of_atoms": 0.67, "density_g_per_cm3": 7.44, "volume_Å3_per_atom": 15.7, "magnetic_order": "none", "dimensions_of_bonding": 3, "is_polar": false, "nearest_neighbours_Å": {"Zn–Zn": 2.62, "Zn–Ga": 2.68, "Ag–Zn": 2.73}, "neighbours": {"Ag": "6 Zn at 2.73 Å and 6 Ag at 2.95 Å [cuboctahedron]", "Zn1": "6 Ga at 2.68 Å and 6 Zn at 2.95 Å [cuboctahedron]", "Zn2 and Zn4": "9 Zn (3 at 2.62 and 6 at 2.95 Å) and 3 Ga at 2.69 to 2.72 Å [cuboctahedron]", "Zn3": "3 Ga at 2.72 Å, 3 Ag at 2.73 Å and 6 Zn at 2.95 Å [cuboctahedron]", "Ga1": "6 Zn (3 at 2.68 and 3 at 2.69 Å) and 6 Ga at 2.95 Å [cuboctahedron]", "Ga2": "6 Zn at 2.72 Å and 6 Ga at 2.95 Å [cuboctahedron]"}, "lowest_mixture_of_other_formulas": [{"formula": "AgZn5", "space_group": "P-62m", "share_of_atoms": 0.5, "formation_energy_eV_per_atom": -0.032, "structure_is_from": "OQMD"}, {"formula": "Ga", "share_of_atoms": 0.333}, {"formula": "Zn", "share_of_atoms": 0.167}], "energy_above_that_mixture_meV_per_atom": 75}, "notes_on_the_results": {"notes": ["No lower state came from starting with parallel spins."]}, "run_times": {"relaxation_and_ground_state": ["The learned potential PET-MAD, first guess at the structure, which DFT may not use (12 atoms): 12 s on 4 vCPUs (AMD EPYC).", "r²SCAN single point, 5 runs (12 atoms): from 8 s (64 k-points, spin-polarised) to 18 s (578 k-points) on 4 vCPUs (AMD EPYC), summing to 65 s.", "r²SCAN relaxation, 6 runs (12 atoms): from 12 s (225 k-points, 10 steps) to 27 s (338 k-points, 15 steps) on 16 vCPUs (AMD EPYC), summing to 1.9 min.", "r²SCAN single point with band energies (12 atoms, 338 k-points, bands at 122 k-points): 11 s on 16 vCPUs (AMD EPYC).", "Together these used 39 vCPU-minutes."]}}